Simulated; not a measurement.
{"formula": "Ti4BCl6", "space_group": "P-42_1m", "property": "band gap", "method": {"name": "HSE06, without phonons or spin–orbit coupling", "program": "dft", "known_error": "In our tests on 44 magnetic insulators of 3d metals, HSE06 missed the measured gap, mostly an edge of absorption, by 0.7 eV on average, and was usually too wide."}, "notes": ["Whether the gap is direct is judged in the zone of the magnetic cell, which is twice as large as the crystal's primitive cell and folds its bands.", "HSE06 can hold up moments and open a false gap in a compound that is really a metal, as many with one d electron or a mixed valence are.", "The remaining notes are on the crystal's structure and ground state.", "r²SCAN+U can choose the wrong magnetic order, or give one to a crystal that really has none.", "A U can give moments to a compound with one d electron that really has none, as it does the metal SrVO₃, and VO₂, whose ions really pair.", "With a U, an order of the d orbitals can distort a crystal far more than it really does."], "caution": "The crystal's structure or ground state is in some doubt; see the notes after the results.", "values": {"band_gap_eV": 0.7, "gap_type": "indirect, but nearly direct", "least_direct_gap_eV": 0.71, "sizes_of_the_largest_moments_within_atomic_spheres_μB": {"Ti": 0.97}}, "structure": {"cell": {"a": 11.62, "c": 3.464}, "sites": [["Ti", "4e", 0.0882, 0.5882, 0.0062], ["Ti", "4e", 0.3641, 0.8641, 0.5078], ["B", "2c", 0, 0.5, 0.5125], ["Cl", "4e", 0.2053, 0.7053, 0.5001], ["Cl", "8f", 0.0404, 0.2409, 0.9956]], "relaxed_in": "r²SCAN+U (U = 1.4 eV on Ti)", "starting_structure": "a guess, made by putting other elements into another crystal's structure, and relaxing or resizing it with learned potentials"}, "ground_state": {"method": "r²SCAN+U", "program": "dft", "energy_above_hull_meV_per_atom": 19, "band_gap_eV": 0.6, "magnetic_order": "antiferromagnetic"}, "notes_on_the_results": {"notes": ["The remaining notes are on the crystal's structure and ground state.", "The crystal's relaxation began in space group Pbam with 22 atoms in the primitive cell, and didn't keep that symmetry.", "The lowest calculated mixture of competing phases rests on the fitted energy of Ti, with which that metal's compounds are usually off by 0.1 eV for each of its atoms, and seldom by over 0.3. Alloys and other metal-rich compounds of Ti are left out in r²SCAN+U, and one of them might lower the mixture."]}, "run_times": {"this_property": ["HSE06 single point with band energies, 2 runs (44 atoms, 8 k-points, bands at 4 k-points, spin-polarised): 84 s to 2.1 min each on 32 vCPUs (Intel Xeon).", "PBEsol+U single point, 2 runs (44 atoms, 4 k-points, spin-polarised): 24 to 44 s each on 4 vCPUs (Intel Xeon).", "PBEsol+U search for the lowest filling of the orbitals (44 atoms, 4 k-points, spin-polarised, light settings): 3.8 min on 16 vCPUs (Intel Xeon).", "Together these used 2.9 vCPU-hours."]}}